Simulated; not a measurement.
{"formula": "YGa2", "space_group": "I4_1/amd", "property": "Bader charges", "method": {"name": "r²SCAN, with Bader's analysis of the density", "program": "our DFT code", "known_error": "In our tests on over 100 crystals, our DFT code's and VASP's mean charges of an element differed by 0.01 e in the median, and by about 0.3 e at most, in perchlorates, where our DFT code's match a calculation with all the electrons."}, "notes": ["A Bader charge is not an oxidation state: in a salt it's usually smaller, and in an alloy it also counts how the atoms share the space.", "Our own script averages the atoms' charges, and gives any maximum of the density on a bond between two like atoms of a non-metal or metalloid to those atoms.", "Electrons between the atoms, as in an electride, count as an atom's unless the density has a maximum there."], "caution": "The crystal's structure or ground state is in some doubt; see the notes after the results.", "structure": {"origin_choice": 2, "cell": {"a": 4.147, "c": 14.554}, "sites": [["Y", "4a", 0, 0.75, 0.125], ["Ga", "8e", 0, 0.25, 0.2923]], "relaxed_in": "r²SCAN", "starting_structure": "a calculated one from the Alexandria database"}, "values": {"mean_charges_e": {"Y": 1.65, "Ga": -0.82}, "mean_basin_volumes_Å3": {"Y": 17.0, "Ga": 22.8}}, "ground_state": {"method": "r²SCAN", "program": "our DFT code", "energy_above_hull_meV_per_atom": 14, "magnetic_order": "none"}, "notes_on_the_results": {"notes": ["The remaining notes are on the crystal's structure and ground state.", "The crystal lies 14 meV per atom above another structure of this formula, a measured one (COD 1523117) in space group P6/mmm."]}, "run_times": {"this_property": ["Our DFT code, r²SCAN single point with Bader charges (6 atoms, 800 k-points): 14 s on 4 vCPUs (AMD EPYC)."]}}